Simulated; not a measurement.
{"formula": "Sr5GeSb2", "space_group": "Pnma", "property": "refractive index and optical absorption", "method": {"name": "r²SCAN+rVV10 by independent particles, moved to HSE06's gap, without excitons, local fields, phonons or spin–orbit coupling", "program": "dft", "known_error": "In our tests on 54 crystals with direct gaps over 1.2 eV, it missed the refractive index measured below the gap by 3% on average, while Abbe numbers were about a quarter too high, and absorption near the edge was often only half the measured."}, "notes": ["If p, d or f levels of Sb form a band edge, spin–orbit coupling mixes them, which can brighten a weak or forbidden transition, though not one that parity forbids, and can shrink the spread between polarisations.", "The remaining notes are on the crystal's structure and ground state.", "Without spin–orbit coupling, a narrow gap in r²SCAN+rVV10 of a compound of Sb, Te, Hg or Tl can be too wide as well as too narrow."], "values": {"refractive_index_at_long_wavelengths": 3.24, "electronic_permittivity": 10.5, "refractive_index_at_589_nm": 3.89, "refractive_index_at_589_nm_by_polarisation": {"along a": 3.93, "along b": 3.6, "along c": 4.14}, "birefringence_at_long_wavelengths": 0.149, "birefringence_at_589_nm": 0.54, "abbe_number": null, "onset_of_direct_absorption_at_1_per_μm_eV": 1.06, "onset_above_band_gap_eV": 0.2, "onset_of_direct_absorption_at_10_per_μm_eV": 1.49, "direct_absorption_at_589_nm_per_μm": 27, "efficiency_of_an_ideal_solar_cell_0.5_μm_thick_by_direct_absorption_percent": 24.7}, "structure": {"cell": {"a": 13.579, "b": 9.879, "c": 8.472}, "sites": [["Sr", "4c", 0.0002, 0.25, 0.0511], ["Sr", "4c", 0.1941, 0.25, 0.6571], ["Sr", "4c", 0.285, 0.25, 0.1794], ["Sr", "8d", 0.0838, 0.5248, 0.3306], ["Ge", "4c", 0.0064, 0.25, 0.4468], ["Sb", "8d", 0.1695, 0.0047, 0.9527]], "relaxed_in": "r²SCAN+rVV10", "starting_structure": "a calculated one from the Alexandria database"}, "ground_state": {"method": "r²SCAN+rVV10", "program": "dft", "energy_above_hull_meV_per_atom": 0, "magnetic_order": "none"}, "notes_on_the_results": {"notes": ["Every transition is moved up by 0.13 eV, which makes the least direct gap 0.86 eV, as in HSE06. That is also its band gap.", "The transition across r²SCAN+rVV10's least direct gap, at Γ, is weak: its Kane energy 2|p|²/m is 0.63 eV, as a mean over polarisations (1.9 along a, 0.00 along b and 0.00 along c). That is summed over the 2 transitions within about 0.03 eV of the lowest. The first transition at that point whose mean Kane energy is 1 eV or more lies 0.21 eV higher.", "Some polarisation reaches 1 per μm at 0.94 eV, and at 1.19 eV all of them do, a spread of 0.25 eV. By axis, it is first reached at 0.94 eV along a, 1.19 eV along b and 1.04 eV along c.", "Up to 8 eV, the mean ε₂, smoothed by 0.1 eV, has a peak of 13 at 2.6 eV.", "Light of 589 nm lies above the direct gap, so the index there is the real part of a complex one, which we haven't tested and which can change fast with the wavelength. The mean index doesn't rise from 656 nm to 486, where it is 3.78 and 3.57, so it has no Abbe number.", "Sunlight (AM1.5G) offers 52.2 mA/cm² above the band gap of 0.86 eV, of which a film 500 nm thick on a mirror, with no reflection at its front, absorbs 47.0. With only the radiative loss of a perfect absorber with that gap, a film's efficiency would be 24.7%.", "The onsets share the error of HSE06's gap. In our tests on 27 semiconductors to which it gave under 1 eV, HSE06 missed the measured gap by 0.2 eV on average."]}, "run_times": {"this_property": ["HSE06 single point with band energies (32 atoms, 4 k-points, bands at 6 k-points): 37 s on 32 vCPUs (AMD EPYC).", "r²SCAN+rVV10 single point with independent-particle optics (32 atoms, 36 k-points, 18-point k-mesh for the optics, 480 bands, k·p interpolation between the k-points): 2.1 min on 16 vCPUs (AMD EPYC).", "r²SCAN+rVV10 single point with independent-particle optics (32 atoms, 36 k-points, 1 k-point for the optics, 154 empty bands): 66 s on 16 vCPUs (AMD EPYC).", "Together these used 71 vCPU-minutes."]}}